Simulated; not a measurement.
{"formula": "La3NbO7", "space_group": "Cmcm", "property": "band gap under pressure", "method": {"name": "r²SCAN, from cells of slightly less and more volume with the shape and atoms relaxed, at 0 K", "program": "dft", "known_error": "In our tests of r²SCAN on nine mostly stiff crystals without moments, the gap's dE/d ln V was on average 1.0 eV from the measured one and its dE/dP 7 meV per GPa, though a soft crystal's error per GPa can be many times that."}, "notes": ["The remaining notes are on the crystal's structure and ground state.", "A measured crystal that otherwise matches it is reported with a distortion to a lower symmetry, which the calculated one lacks.", "In a wide-gap oxide of Ti, V, Nb, Ta, Mo or W, the gap in r²SCAN is typically 0 to 15% below the measured edge of absorption, by our tests."], "structure": {"cell": {"a": 11.194, "b": 7.56, "c": 7.785}, "sites": [["La", "4a", 0, 0, 0], ["La", "8g", 0.2257, 0.3004, 0.25], ["Nb", "4b", 0, 0.5, 0], ["O", "4c", 0, 0.435, 0.25], ["O", "8g", 0.1301, 0.0254, 0.25], ["O", "16h", 0.1244, 0.3149, 0.534]], "relaxed_in": "r²SCAN", "starting_structure": "a calculated one from the Materials Project"}, "values": {"gap_slope_with_pressure_meV_per_GPa": -10.2, "gap_slope_with_log_volume_eV": 1.27, "least_direct_gap_slope_with_log_volume_eV": 1.55, "hydrostatic_bulk_modulus_GPa": 124}, "ground_state": {"method": "r²SCAN", "program": "dft", "energy_above_hull_meV_per_atom": 0, "band_gap_eV": 3.35, "magnetic_order": "none"}, "notes_on_the_results": {"notes": ["With 2% less and more volume (steps of 0.02 in ln V), and the shape and atoms relaxed, the pressure changes by +2.56 and −2.41 GPa, which is a bulk modulus of 124 GPa. Each 1% of volume changes a by 0.14%, b by 0.54% and c by 0.32%.", "The r²SCAN gap changes by −28 meV when squeezed and by +23 meV when stretched, so dE/d ln V is 1.27 eV and dE/dP is −10.2 meV per GPa.", "The least direct gap changes by −34 meV when squeezed and by +28 meV when stretched, so its dE/d ln V is 1.55 eV and its dE/dP is −12.4 meV per GPa."]}, "run_times": {"this_property": ["r²SCAN relaxation in a fixed cell, 6 runs (22 atoms, 128 k-points): from 40 s (3 steps) to 93 s (6 steps) on 16 vCPUs, summing to 6.0 min.", "r²SCAN single point with band energies, 3 runs (22 atoms, 36 k-points, bands at 37 k-points): 5 to 11 s each on 16 vCPUs, summing to 21 s.", "Together these used 1.7 vCPU-hours."]}}